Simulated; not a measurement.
{"formula": "BaGa2Si2O8", "space_group": "C2/c", "property": "point defect", "of": {"defect": "Al on Si's site", "site": ["Si", "8f", 0.1444, 0.0706, 0.9046]}, "method": {"name": "r²SCAN supercell at one k-point, searched from several starting structures in PBEsol, relaxed in VASP, given its energies by single points in our DFT code, corrected for its size, and set against HSE06's band edges", "program": "VASP 6.6.1 for the supercells' structures, with our DFT code for their energies, our DFT code for the band edges and the permittivity, and pydefect 0.10.1 for the correction", "known_error": "Twenty-four acceptors' levels were 0.26 eV from measured ones on average, and mostly too deep; formation energies were 0.5 eV off for Schottky and Frenkel pairs, nearly all in halides, and a like calculation of neutral oxygen vacancies was 0.8 eV off. All those tests but the oxygen vacancies' had VASP's energies for the supercells, and not our DFT code's. The cells weren't relaxed again in our DFT code, which would usually change the energies only slightly. A capture's relaxation and emission peak are more sensitive to that."}, "notes": ["The remaining notes are on the crystal's structure and ground state.", "A real form can lie above another if it is made at high pressure or temperature. DFT can also misrank two forms, as r²SCAN puts rutile above anatase, and hcp Co above bcc.", "The gap in r²SCAN is typically 20 to 30% too narrow, by our tests."], "caution": "Some of these results are doubtful; see the notes after them.", "values": {"host_band_gap_eV": 6.0, "stable_charges": [2, 0, -1], "further_charges_may_be_stable": true, "transition_levels": [{"charges": "+2/0", "above_valence_band_eV": 0.81, "below_conduction_band_eV": 5.18}, {"charges": "0/-1", "above_valence_band_eV": 1.24, "below_conduction_band_eV": 4.76}], "formation_energy_with_fermi_level_at_valence_band_top_eV": {"+2": null, "+1": null, "0": 2.8, "-1": 4.03}, "formation_energy_with_fermi_level_in_mid_gap_eV": 1.03, "growth_for_these_energies": {"favours_the_defect": "most", "chemical_potentials_from_elements_at_0_K_eV": {"Al": -6.81, "Si": -7.19}, "in_equilibrium_with": ["O₂ gas at 1000 K and 1 bar", "solid BaGa₄O₇ (structure by analogy)", "solid BaAl₂Si₂O₈ from the Materials Project"]}, "unpaired_electrons": {"+2": null, "0": 1, "-1": 0}, "capture_of_a_carrier": {"charge_before": 0, "captures": "electron", "zero_phonon_line_eV": 4.76, "relaxation_energy_eV": 1.73, "mean_phonon_energy_meV": 57, "huang_rhys_factor": null, "classical_barrier_to_nonradiative_capture_eV": null, "emission_peak_if_radiative_eV": 3.04, "emission_width_at_300_K_eV": 0.83}}, "structure": {"cell": {"a": 13.497, "b": 13.243, "c": 8.75, "beta": 100.86}, "sites": [["Ba", "8f", 0.1861, 0.2499, 0.2157], ["Ga", "8f", 0.0762, 0.1239, 0.534], ["Ga", "8f", 0.1301, 0.434, 0.886], ["Si", "8f", 0.0766, 0.3621, 0.5204], ["Si", "8f", 0.1444, 0.0706, 0.9046], ["O", "8f", 0.0447, 0.3676, 0.9917], ["O", "8f", 0.0604, 0.1172, 0.9967], ["O", "8f", 0.1072, 0.2496, 0.4689], ["O", "8f", 0.1159, 0.4308, 0.3894], ["O", "8f", 0.1353, 0.051, 0.3984], ["O", "8f", 0.1376, 0.3838, 0.6951], ["O", "8f", 0.1425, 0.1187, 0.7341], ["O", "8f", 0.2499, 0.1159, 0.0043]], "relaxed_in": "r²SCAN", "starting_structure": "a measured one from the Crystallography Open Database"}, "ground_state": {"method": "r²SCAN", "program": "our DFT code", "energy_above_hull_meV_per_atom": 10, "magnetic_order": "none"}, "notes_on_the_results": {"notes": ["Charges from +3 to −1 were calculated, in a supercell of 104 atoms whose images lie 12.0 Å apart. There, at one mean-value k-point, away from Γ, VASP relaxed 21 defect structures with PBEsol, and then, with r²SCAN, the best at each charge that the defect held. A relaxation stops, often at its first step in the second functional, once it is predicted to gain under 4 meV more in the first or 8 meV in the second, and that gain is counted. One that runs out of steps may have up to 50 meV left. The size correction (after Kumagai and Oba) uses a static permittivity of 6.3 to 9.7 by axis. Of two sites it is on the one that is lowest at a charge of −1, by 0.12 eV in PBEsol. Its other charges were started only there, and on another site its levels may differ.", "Aligned by the mean electrostatic potential, HSE06's valence-band top lies 0.84 eV below r²SCAN's, and its conduction-band bottom 0.37 eV above r²SCAN's, whose gap is 4.80 eV with the supercell's settings. Unless it is said below, a deep level stays put while those edges move, so its depth changes by that edge's shift.", "The formation energies and levels are from single points in our DFT code with r²SCAN, at the same k-point, on the structures that VASP relaxed: the perfect cell's and the defect's at charges of +3, +2, +1, 0 and −1. The elements' energies are our DFT code's too, as the chemical potentials are. The structures, the spins, the orbitals that decide which states count and the relaxation that follows a capture are VASP's. So are r²SCAN's own gap and band edges above, and the energy by which the perfect crystal traps a carrier, which therefore compares only roughly with the energies here.", "The level (+2/0) takes more than one electron at once, but a charge between may be stable, so a negative U isn't shown.", "At a charge of −1, it has 4 O at 1.75 Å, where Si had 4 O at 1.63 Å. At a charge of 0, with one unpaired electron and 89% of the atoms' spin on two O, it has 4 O at 1.69 to 1.79 Å, where Si had 4 O at 1.63 Å, and one O atom has moved 0.9 Å off its site. At a charge of +2, with one unpaired electron and 94% of the atoms' spin on two O, it has 4 O at 1.73 to 1.89 Å, where Si had 4 O at 1.63 Å (of which 1 O is now 2.14 Å away), and lies 0.8 Å off the site, and 2 O atoms have moved 1.3 to 1.7 Å off their sites, and two O have formed a bond of 1.36 Å.", "At a charge of 0 the defect can capture an electron from the conduction-band bottom, which frees 4.76 eV. The atoms then move, by 7.4 amu^½ Å in mass-weighted distance, and give 1.73 eV to phonons, so the emission peaks at 3.04 eV. Of that relaxation, 0.40 eV is the correction for the cell's size, mostly for the ions' polarisation beyond it. The motion and its forces are only those within the cell. By the forces that set off that motion, the phonons' mean energy is 57 meV. That makes the band 0.74 eV wide at half its height in the cold, and 0.83 eV at 300 K. The classical barrier to capture and the Huang–Rhys factor are too sensitive to the small forces that were left on the initial structure to be given. Any error in HSE06's gap passes into these energies. Stiff modes rule the phonons' mean energy, and far softer ones the atoms' motion, so a Huang–Rhys factor made from that energy couldn't be trusted. The electron is taken from its band's edge, though by this method it first traps itself in this crystal, by 0.42 eV, which would lower the zero-phonon line by as much. In our tests in GaN, this method's emission peaks were 0.15 to 0.9 eV too low.", "O₂ is taken as no richer than at 1000 K and 1 bar, and all else is at 0 K. With the Fermi level less than 1.97 eV below the conduction-band bottom its energy is below zero, so it would form until it had pushed the Fermi level back.", "The level (+2/0) lies inside r²SCAN's own valence band, and would leave the gap if it moved with that edge to HSE06's. By this method, the last hole at a charge of +2 is bound hardly more deeply, if at all, than one that traps itself in the perfect crystal, which gains 1.00 eV with its self-interaction avoided. So it may belong or pass to the host, and that charge may not be stable. Only the nearest neighbours are listed, so longer bonds may be left out. HSE06 often makes so wide a gap too narrow, by a few tenths of an eV or, in the widest, by over 2 eV, so levels may lie further from one edge or both than is given, and one just inside the true gap may be missed. The edges' error also passes into the formation energies of charged states, and of those with a shallow or localised carrier.", "With two or more holes, this defect may have a lower structure than the search found, since two O atoms can then bond, and not every pair was tried. So the values that this is likeliest to change aren't given, and the others are for the structures that were found.", "The remaining notes are on the crystal's structure and ground state.", "The crystal lies 10 meV per atom above another structure of this formula, one built by analogy with a form of BaAl₂Si₂O₈, in space group P2_1/c."]}, "run_times": {"this_property": ["Our DFT code, r²SCAN single point (52 atoms, 18 k-points): 15 s on 16 vCPUs (AMD EPYC).", "Our DFT code, r²SCAN single point, 6 runs (104 atoms, 1 k-point): from 67 s (charged cell) to 2.0 min (spin-polarised) on 4 vCPUs (Intel Xeon), summing to 8.7 min.", "Our DFT code, HSE06 single point (52 atoms, 8 k-points): 4.4 min on 32 vCPUs (AMD EPYC).", "Our DFT code, r²SCAN single point with band energies (52 atoms, 30 k-points, bands at 4 k-points): 23 s on 16 vCPUs (AMD EPYC).", "Our DFT code, r²SCAN DFPT Γ-point phonons, permittivity and Born charges with their ground state (52 atoms, 18 k-points, further k-points of its own for the field's response): 5.2 min on 16 vCPUs (Intel Xeon).", "pydefect, finite-size charge corrections, 24 runs: 2 to 5 s each on 4 vCPUs, summing to 66 s.", "Its runs, timed or not, include those on the perfect crystal, and any on an element, but not those behind its hull of competing phases."]}}